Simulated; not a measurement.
{"formula": "Ca3Si2P4", "space_group": "P2_1/c", "property": "elastic stiffness", "method": {"name": "r²SCAN, from the stresses under strains of about 1% with the atoms relaxed, at 0 K", "program": "dft", "known_error": "In our tests of r²SCAN on semiconductors and insulators without moments, the bulk modulus was typically 6% from the measured one (167 crystals), and the shear modulus 4%, mostly too high (57)."}, "notes": ["The constants are the independent ones, in Voigt's notation, with x along a and y in the plane of a and b.", "The first three moduli are a polycrystal's, as Hill's means of Reuss's and Voigt's bounds, and they give the sound speeds and the Debye temperature. The hydrostatic bulk modulus is a single crystal's, in the limit of zero pressure. The minimum conductivity is Cahill's estimate of what vibrations alone would carry in the same solid fully disordered, at high temperature, and isn't the crystal's.", "An elastically stable crystal can still have unstable vibrations.", "The remaining notes are on the crystal's structure and ground state.", "The gap in r²SCAN is typically 20 to 30% too narrow, by our tests."], "structure": {"cell": {"a": 7.092, "b": 17.241, "c": 6.931, "beta": 111.77}, "sites": [["Ca", "4e", 0.2168, 0.1837, 0.012], ["Ca", "4e", 0.256, 0.0623, 0.5117], ["Ca", "4e", 0.2613, 0.5581, 0.5046], ["Si", "4e", 0.212, 0.6282, 0.0287], ["Si", "4e", 0.316, 0.7416, 0.9145], ["P", "4e", 0.0102, 0.5615, 0.7563], ["P", "4e", 0.0453, 0.686, 0.2216], ["P", "4e", 0.4927, 0.5681, 0.2389], ["P", "4e", 0.4992, 0.6994, 0.7234]], "relaxed_in": "r²SCAN", "starting_structure": "a calculated one from the Materials Project"}, "values": {"bulk_modulus_GPa": 61.9, "shear_modulus_GPa": 45.0, "young_modulus_GPa": 109, "poisson_ratio": 0.21, "elastically_stable": true, "elastic_constants_GPa": {"C11": 111, "C12": 28.8, "C13": 39.6, "C22": 114, "C23": 38.3, "C33": 119, "C44": 54.7, "C55": 53.3, "C66": 43.0, "C15": -9.1, "C25": 9.6, "C35": -2.4, "C46": 7.3}, "density_g_per_cm3": 2.53, "hydrostatic_bulk_modulus_GPa": 61.7, "bulk_modulus_bounds_GPa": [61.7, 62.0], "shear_modulus_bounds_GPa": [44.0, 46.1], "universal_anisotropy_index": 0.24, "bulk_over_shear_modulus": 1.37, "young_moduli_along_x_y_z_GPa": [93.8, 96.3, 97.6], "linear_compressibilities_along_x_y_z_per_TPa": [5.87, 5.73, 4.6], "longitudinal_sound_speed_km_per_s": 6.93, "transverse_sound_speed_km_per_s": 4.21, "mean_sound_speed_km_per_s": 4.66, "debye_temperature_K": 496, "minimum_lattice_thermal_conductivity_W_per_m_K": 1.1}, "ground_state": {"method": "r²SCAN", "program": "dft", "energy_above_hull_meV_per_atom": 0, "magnetic_order": "none"}, "run_times": {"this_property": ["r²SCAN relaxation in a fixed cell for the elastic constants, 9 runs (36 atoms, 24 k-points): from 26 s (4 steps) to 47 s (5 steps) on 16 vCPUs (AMD EPYC), summing to 5.0 min."]}}